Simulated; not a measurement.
{"molecule": "SiF4", "what": "The cross section and rate for the ionisation of silicon tetrafluoride by electrons, with its polarisability, in the gas", "formula": "F4Si", "about": "Each species is calculated as one molecule in vacuum, in its lowest form found. Molecules are chosen to fill series, and some have never been made.", "series": ["The ions of MF4, in the gas", "The ions of SiF3X, in the gas", "The ions of SiX4, in the gas", "The ions of SiH₄₋ₙFₙ, in the gas", "The ions of SiMe₄₋ₙFₙ, in the gas", "The ions of SiEt₄₋ₙFₙ, in the gas", "The ions of Si(iPr)₄₋ₙFₙ, in the gas", "The ions of Si(CF3)₄₋ₙFₙ, in the gas", "The ions of Si(vinyl)₄₋ₙFₙ, in the gas", "The ions of Si(SiH3)₄₋ₙFₙ, in the gas", "The ions of SiFₙ, in the gas", "The ions of SiF₄₋ₙClₙ, in the gas", "The ions of SiF₄₋ₙBrₙ, in the gas", "The ions of SiF₄₋ₙIₙ, in the gas", "The ions of SiF₄₋ₙ(NCO)ₙ, in the gas", "The ions of SiF₄₋ₙ(NH2)ₙ, in the gas", "The ions of SiF₄₋ₙ(NMe2)ₙ, in the gas", "The ions of SiF₄₋ₙ(OH)ₙ, in the gas", "The ions of SiF₄₋ₙ(OMe)ₙ, in the gas", "The ions of SiF₄₋ₙ(OEt)ₙ, in the gas", "The ions of SiF₄₋ₙ(SH)ₙ, in the gas"], "method": {"structure": "The lowest form found of the neutral, a singlet, from starts that the learned potential OrbMol-v2 proposed. It was relaxed in ωB97X-D3(BJ), in PySCF.", "cross_section": "The binary-encounter-Bethe (BEB) model of Kim and Rudd (Phys. Rev. A 50, 3954), a formula with no fitted constant, on the binding and kinetic energies of Hartree–Fock orbitals from PySCF 2.15.1. Those are in def2-TZVP. The level with the largest share (100%) of the orbital that ωB97X-D3(BJ)'s ion lacks is moved to ωB97M-V's vertical ionisation energy, as is any that lies above that, and the others keep Hartree–Fock's energies, which are often too deep. The rates depend strongly on those levels, so they're rougher than the peak. It's the total over all the ions that a collision gives, but leaves out excitation followed by autoionisation. Orbitals of like energies are listed together. Atoms beyond Ne have that basis uncontracted, and SBKJC core potentials, after Huo and Kim (Chem. Phys. Lett. 319, 576). Ionisation from those cores is left out.", "on_G₀W₀'s_levels": "The same sum, on ωB97X-D3(BJ)'s orbitals in that basis, with their binding energies from PySCF's G₀W₀ (density-fitted, by analytic continuation), and with no level moved. Each estimates a band of the photoelectron spectrum, without spin–orbit coupling, though beyond about 20 eV a real band often breaks up into satellites. Levels that DFT puts deeper than 40 eV only keep DFT's energies, and are marked so. A level's make-up is Löwdin's, in the free atoms' orbitals.", "dipole_and_polarisability": "ωB97M-V without its VV10 term, in PySCF, with all electrons in x2c-TZVPPall and diffuse functions. The polarisability is the electronic part alone, from the dipole in small static fields."}, "checks_against_measurements": ["On 13 measured peak cross sections of main-group molecules (etchants, CO2 and halides of Si, Ga, Ge and Sn), BEB on Hartree–Fock's levels is off by a mean of 1.54 Å² (20.6%), and it misses the limits that were set beforehand (20% in values, 50% in their differences, and 85% of those with the right sign). Its mean signed error is -9.8%, and its largest is 3.71 Å². Its differences between related molecules are 38% off, and 10 of the 11 that are clearly not zero have the right sign. On those 13, BEB on G₀W₀'s levels is off by 22.7%, and misses the limits too. On 7 more (alcohols, oxides of nitrogen and C2H2), which are too few to judge, the two are off by 12.5% and 20.6%, or 16.1% and 19.5% with a rough value for SiMe4.", "The rates, and the cross sections away from the peak, aren't checked.", "On 240 measured photoelectron bands up to 20 eV, of 50 small closed-shell molecules with no metal (matched in order), G₀W₀ is off by a mean of 0.24 eV (1.6%) and at most 1.0 eV, which passes the limit of 3% that was set beforehand. On 58 measured first bands of closed shells, many with heavy atoms, G₀W₀ is off by a mean of 0.15 eV (1.3%) and at most 0.5 eV, which passes the limit of 3% that was set beforehand. Radicals' aren't checked.", "On 16 measured polarisabilities (of hydrides, halides, three metallocenes and OsO4), ωB97M-V is off by a mean of 0.31 Å³ (3.6%), which passes the limit of 6% that was set beforehand, as do its trends. Its mean signed error is -2.2%, and its largest is 0.93 Å³. Its differences between related molecules are 11% off, and 23 of the 23 that are clearly not zero have the right sign."], "doubts": ["Some of these results are doubtful; see the notes after them."], "vertical_ionisation_energy_eV": {"ωB97M-V": 15.81, "PBE0-D3(BJ)": 15.4, "r²SCAN-D4": 14.8, "B2GP-PLYP-D3(BJ)": 16.01, "CCSD(T)": 16.51}, "Hartree–Fock_orbitals_[binding_eV,kinetic_eV,electrons]": [[18.5, 88.6, 6, "moved to the ionisation energy"], [19.4, 84.1, 6], [19.8, 79.7, 4], [21.3, 76.1, 6], [23.4, 70.7, 2], [44.5, 104.6, 6], [45.5, 96.1, 2], [716.7, 1013.4, 8]], "BEB_cross_section_Å²": {"20 eV": 0.329, "30 eV": 2.06, "50 eV": 4.21, "70 eV": 5.23, "100 eV": 5.78, "200 eV": 5.49, "500 eV": 3.72, "1000 eV": 2.39}, "its_peak": {"eV": 123, "Å²": 5.86}, "BEB_rate_coefficient_for_Maxwellian_electrons_m³_per_s": {"kT = 2 eV": {"value": 6e-18, "with_the_methods'_highest_and_lowest_ionisation_energies": [4.4e-18, 1e-17]}, "kT = 3 eV": {"value": 1.3e-16, "with_the_methods'_highest_and_lowest_ionisation_energies": [1.1e-16, 1.8e-16]}, "kT = 5 eV": {"value": 2e-15, "with_the_methods'_highest_and_lowest_ionisation_energies": [1.8e-15, 2.3e-15]}, "kT = 10 eV": {"value": 1.9e-14, "with_the_methods'_highest_and_lowest_ionisation_energies": [1.8e-14, 2.1e-14]}}, "on_G₀W₀'s_levels": {"G₀W₀_levels_[binding_eV,kinetic_eV,electrons,make-up]": [[16.5, 90.6, 6, "100% F 2p"], [17.6, 82.7, 10, "97% F 2p"], [19.4, 76.5, 6, "88% F 2p"], [21.4, 71.5, 2, "77% F 2p"], [38.8, 105.5, 6, "88% F 2s"], [39.7, 94.5, 2, "80% F 2s"], [674.9, 1012.9, 8, "100% F 1s", "DFT's"]], "BEB_cross_section_Å²": {"20 eV": 0.475, "30 eV": 2.48, "50 eV": 4.82, "70 eV": 5.88, "100 eV": 6.43, "200 eV": 6.03, "500 eV": 4.05, "1000 eV": 2.59}, "its_peak": {"eV": 119, "Å²": 6.49}, "BEB_rate_coefficient_for_Maxwellian_electrons_m³_per_s": {"kT = 2 eV": 6.8e-18, "kT = 3 eV": 1.6e-16, "kT = 5 eV": 2.4e-15, "kT = 10 eV": 2.3e-14}, "agreement": "Its first level, at 16.48 eV, is 4% above ωB97M-V's vertical ionisation energy without its spin–orbit shift. Its peak is 11% above that on Hartree–Fock's levels, and its rate at kT = 3 eV is 22% above theirs."}, "in_ωB97M-V": {"dipole_moment_D": 0.0, "mean_polarisability_Å³": 3.41}, "atoms_in_ωB97X-D3(BJ)_Å": "Si 0.000 0.000 0.000; F -0.204 -1.112 -1.086; F -1.389 0.621 0.379; F 0.656 -0.631 1.277; F 0.936 1.122 -0.569", "notes_on_the_results": {"doubts": ["ωB97M-V's vertical ionisation energy is 0.64 eV (4%) below the measured value that our check had for this molecule. CCSD(T) is within 0.06 eV of it.", "ωB97M-V is 0.70 eV from CCSD(T) for the vertical ionisation energy, so the main value is unsure."]}, "run_times": ["ωB97X-D3(BJ) relaxations of a neutral species, with its vibrations, and its single points in four functionals and with spin–orbit coupling, and its ions at that structure, its Hartree–Fock orbitals and its dipole in small fields, in PySCF (5 atoms): 138 s on 4 vCPUs (Intel Xeon).", "ωB97X-D3(BJ) single points of a neutral and its cation, with the neutral's Hartree–Fock orbitals and G0W0 levels, in PySCF (5 atoms): 31 s on 4 vCPUs (Intel Xeon)."]}